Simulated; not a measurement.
{"series": "Capture at the (+5/+4) level of interstitials in α-Al₂O₃", "what_changes": "the atom that is put in", "about": "These values are gathered from the members' own records, and the series may have further members that aren't given here. A pair of members is compared in the methods that have both. The methods disagree on it if two put it in opposite orders, each by more than any stated margin, and it's otherwise too close to tell if one is within that margin. Signs are counted likewise. A percentage is null where the mean size is within the margin. Agreement between methods doesn't show that they're right.", "quantities": [{"quantity": "the level above the valence band, in eV", "methods_and_checks": ["DFT, in supercells of 120 to 224 sites, with the screened hybrid HSE06, r²SCAN with 1/ε∞ of exact exchange (DD-r²SCAN), the middle-range hybrid HISS and plain r²SCAN. Each has its own band edges and its own curves, along the line between the two charges' minima. A small v is a vacancy. HSE06's levels passed their lab check, missing 55 measured ones, mostly in Si, Ge and GaN, by 0.13 eV on average (10% of the gap), while HISS's and r²SCAN's failed it. HSE06's differences within a host missed by 0.14 eV, nearly their own mean size, its only three in oxides were about 0.4 eV too shallow, and no gate oxide or silicon nitride was checked."], "members": [{"member": "Mo_i", "note": "Its own record has further notes. It's outside the gap in r²SCAN. The search for starts, in HSE06 or r²SCAN, met a state well under its own lowest Mo_i(+5), at this charge or another, in which the host had rearranged further or another defect had formed. That state wasn't taken as a start. The search for starts, in HSE06 or r²SCAN, met a state well under its own lowest Mo_i(+4), at this charge or another, in which the host had rearranged further or another defect had formed. That state wasn't taken as a start.", "HSE06": 0.51, "DD-r²SCAN": 1.26, "HISS": 0.85, "r²SCAN": -0.1}, {"member": "Au_i", "note": "+4 is never the stable charge. Its own record has further notes. It's outside the gap in r²SCAN. The search for starts, in HSE06 or r²SCAN, met a state well under its own lowest Au_i(+5), at this charge or another, in which the host had rearranged further or another defect had formed. That state wasn't taken as a start. The search for starts, in HSE06 or r²SCAN, met a state well under its own lowest Au_i(+4), at this charge or another, in which the host had rearranged further or another defect had formed. That state wasn't taken as a start.", "HSE06": 0.2, "DD-r²SCAN": 1.06, "HISS": 0.71, "r²SCAN": -0.48}], "agreement": {"margin": 0.03, "all methods": {"on_each_member's_sign": {"agree": 0, "disagree": 2}, "on_each_pair's_order": {"agree": 1, "disagree": 0}}, "DD-r²SCAN against HSE06": {"on_each_member's_sign": {"agree": 2, "disagree": 0}, "on_each_pair's_order": {"agree": 1, "disagree": 0}, "mean_difference": 0.805, "mean_absolute_difference_as_percent_of_the_mean_size": 226.8, "mean_absolute_difference_in_changes_between_members_as_percent_of_their_mean_size": 35.5}, "HISS against HSE06": {"on_each_member's_sign": {"agree": 2, "disagree": 0}, "on_each_pair's_order": {"agree": 1, "disagree": 0}, "mean_difference": 0.425, "mean_absolute_difference_as_percent_of_the_mean_size": 119.7, "mean_absolute_difference_in_changes_between_members_as_percent_of_their_mean_size": 54.8}, "r²SCAN against HSE06": {"on_each_member's_sign": {"agree": 0, "disagree": 2}, "on_each_pair's_order": {"agree": 1, "disagree": 0}, "mean_difference": -0.645, "mean_absolute_difference_as_percent_of_the_mean_size": 181.7, "mean_absolute_difference_in_changes_between_members_as_percent_of_their_mean_size": 22.6}}}, {"quantity": "the mean of the two charges' relaxation energies, in eV", "methods_and_checks": ["DFT, in supercells of 120 to 224 sites, with the screened hybrid HSE06, r²SCAN with 1/ε∞ of exact exchange (DD-r²SCAN), the middle-range hybrid HISS and plain r²SCAN. Each has its own band edges and its own curves, along the line between the two charges' minima. A small v is a vacancy. These missed their lab check: 20 in HSE06, mostly in GaN, were too large by 0.17 eV on average (53% of their mean), as an offset and not a factor, though changes within a host were good to 28%."], "members": [{"member": "Mo_i", "note": "Its own record has further notes.", "HSE06": 1.08, "DD-r²SCAN": 1.16, "HISS": 1.17, "r²SCAN": 0.99}, {"member": "Au_i", "note": "+4 is never the stable charge. Its own record has further notes. r²SCAN's rests on an extended curve.", "HSE06": 1.5, "DD-r²SCAN": 1.65, "HISS": 1.66, "r²SCAN": 1.25}], "agreement": {"margin": 0.03, "all methods": {"on_each_member's_sign": {"agree": 2, "disagree": 0}, "on_each_pair's_order": {"agree": 1, "disagree": 0}}, "DD-r²SCAN against HSE06": {"on_each_member's_sign": {"agree": 2, "disagree": 0}, "on_each_pair's_order": {"agree": 1, "disagree": 0}, "mean_difference": 0.115, "mean_absolute_difference_as_percent_of_the_mean_size": 8.9, "mean_absolute_difference_in_changes_between_members_as_percent_of_their_mean_size": 16.7}, "HISS against HSE06": {"on_each_member's_sign": {"agree": 2, "disagree": 0}, "on_each_pair's_order": {"agree": 1, "disagree": 0}, "mean_difference": 0.125, "mean_absolute_difference_as_percent_of_the_mean_size": 9.7, "mean_absolute_difference_in_changes_between_members_as_percent_of_their_mean_size": 16.7}, "r²SCAN against HSE06": {"on_each_member's_sign": {"agree": 2, "disagree": 0}, "on_each_pair's_order": {"agree": 1, "disagree": 0}, "mean_difference": -0.17, "mean_absolute_difference_as_percent_of_the_mean_size": 13.2, "mean_absolute_difference_in_changes_between_members_as_percent_of_their_mean_size": 38.1}}}, {"quantity": "the classical barrier to capturing a hole, in eV, where the level is in the gap and the curves give one under 2.5", "methods_and_checks": ["DFT, in supercells of 120 to 224 sites, with the screened hybrid HSE06, r²SCAN with 1/ε∞ of exact exchange (DD-r²SCAN), the middle-range hybrid HISS and plain r²SCAN. Each has its own band edges and its own curves, along the line between the two charges' minima. A small v is a vacancy. These missed their lab check: half of 16 in HSE06 were 0.12 to 2.3 eV where the measured activation energy is under 0.09, so a high one doesn't show that the real capture is slow."], "members": [{"member": "Mo_i", "note": "Its own record has further notes.", "HSE06": 0.07, "DD-r²SCAN": 0.0, "HISS": 0.02}, {"member": "Au_i", "note": "+4 is never the stable charge. Its own record has further notes.", "DD-r²SCAN": 0.05}]}]}